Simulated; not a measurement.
{"formula": "Ti6Sn2ON", "space_group": "C2/m", "property": "Mössbauer parameters", "of": {"nucleus": "119Sn"}, "method": {"name": "r²SCAN", "program": "dft", "known_error": "In our tests its isomer shifts missed 27 measured ones by 0.12 mm/s on average, and its splittings were typically a quarter off, and too large for tin(II)."}, "notes": ["The parameters are for atoms at rest. Velocities are for the γ ray of 23.87 keV. The splitting has the sign of eQVzz, for the excited level's tabulated quadrupole moment Q of −132 mb (Stone, IAEA, INDC(NDS)-0833, 2021).", "The hyperfine field rests on the calculated magnetic order, leaves out its orbital and dipolar parts, and isn't given as a value. At Sb in Pd₂MnSb it was 15% too large (Phys. Rev. C 13, OSTI 7362589).", "The isomer shift is against CaSnO₃ or SnO₂, from the density at the nucleus by a straight line that is fitted to the measured shifts of 27 sites. How well it ranks similar crystals hasn't been tested.", "Spin–orbit coupling is left out, which can move the gradients at and beside Sn. In our tests it moved some heavy elements' by next to nothing, and Bi's in Bi₂Se₃ by over half.", "The gradients are those of the magnetic state, whose order, uneven filling of the orbitals or slight distortion can give a site a gradient or an asymmetry that the structure's symmetry forbids."], "caution": "The crystal's structure or ground state is in some doubt; see the notes after the results.", "structure": {"cell": {"a": 10.288, "b": 5.655, "c": 6.571, "beta": 129.5}, "sites": [["Ti", "4i", 0.2513, 0, 0.1953], ["Ti", "8j", 0.0448, 0.2535, 0.2991], ["Sn", "4i", 0.2499, 0, 0.7801], ["O", "2a", 0, 0, 0], ["N", "2d", 0, 0.5, 0.5]], "relaxed_in": "r²SCAN", "starting_structure": "a calculated one from the Alexandria database"}, "values": {"sites": {"Sn": {"isomer_shift_mm_per_s": 1.58, "quadrupole_splitting_mm_per_s": -0.58, "Vzz_1e21_V_per_m2": 7.04, "asymmetry": 0.03, "Vzz_axis": "at 88° to its shortest bond (to Ti)", "contact_hyperfine_field_T": null}}}, "ground_state": {"method": "r²SCAN", "program": "dft", "energy_above_hull_meV_per_atom": 57, "magnetic_order": "antiferromagnetic", "kind_of_order_is_decided_in_this_method": false}, "notes_on_the_results": {"notes": ["At Sn the calculation gives a contact hyperfine field of zero.", "By Löwdin's projections, Sn's valence shell holds 1.36 s and 3.38 p electrons, of which the p orbital along the axis of Vzz holds 1.10 electrons, and the two across it 1.14 each on average. These counts move charge from anions to cations, so they compare only between sites with like neighbours, and to about 0.03 electron. In our tests an imbalance of under 0.2 electron followed the gradient poorly. In a few test crystals an s electron was worth about +3.6 mm/s of shift, and a p electron −0.4.", "The remaining notes are on the crystal's structure and ground state.", "DFT often gives a metal weak moments that the real one lacks, so this one's may not be real."]}, "run_times": {"this_property": ["r²SCAN single point with electric field gradients, 2 runs (20 atoms, spin-polarised): 96 s (300 k-points) and 4.6 min (640 k-points) on 16 vCPUs.", "r²SCAN single point (20 atoms, 300 k-points, spin-polarised): 1.9 min on 16 vCPUs (AMD EPYC).", "Together these used 2.2 vCPU-hours."]}}